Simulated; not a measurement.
{"film": "amorphous In–Ga–Zn oxide (In:Ga:Zn = 5:1:3)", "defect": "one N in place of an O", "series": "N atoms in place of O in amorphous In–Ga–Zn oxide (In:Ga:Zn = 5:1:3), from site to site", "method": "Plane-wave PAW DFT in our DFT code, at the one k-point (¼, ¼, ¼) and at the film's own fixed lattice. r²SCAN found the structures, with the middle of a smooth cutoff at 330 eV in the searches and then at 540 eV. HSE06, DD-PBE0 and HISS are single points at those structures, at 510 eV. DD-PBE0 has 1/ε∞ = 0.255 of exact exchange, by the film's calculated ε∞, and HISS is a double range-separated hybrid. An even number of electrons was relaxed without spin, and then tested for a lower magnetic state in r²SCAN, but not in the hybrids. \"HSE06, relaxed\" is no single point, but has each structure converged again in HSE06. At each charge DFT relaxed starting structures about the site. Where a first round of those gave a form of the wanted sort, with an even number of electrons, a learned potential proposed more. The lowest form of that sort was taken, which needn't be the lowest in the cell. Where hops were searched, it then settled, step by step, into any lower minimum that it reaches with its charge kept, either over less than 0.2 eV or, if that minimum is no hop away, by a way no higher than its lowest hop. The film wasn't annealed about it. At −1 it's the ion N³⁻ at the chosen O's site, or within 2.5 Å of it. At 0 that N has one hole, and at +1 it's bonded to a neighbouring O, wherever the two then lie. A lone N with two holes, or one that is bonded to several O, wasn't searched. A single hole counts as trapped if two atoms have at least 0.45 of its spin in r²SCAN, by Hirshfeld's moments. r²SCAN tends to spread a hole, and to distort the film too little about it. It may find none where a hybrid would, and the hybrids' single points may bind one too weakly. That, or a missed form, would make the correlation energy U too low. A formation energy has the Fermi level at the same method's conduction edge, counts N from ½N₂ and O from ½O₂ at rest, and has Kumagai and Oba's correction for a charge's images. A level (q/q′) is the Fermi level at which those charges' lowest forms tie. Unless they say otherwise, levels are counted from the same method's conduction edge in the perfect cell, with its atoms at rest, so a positive one is in the band. The valence edge is that cell's highest filled level, and a level under it means that the holes would rather be in the band. Two charges' forms may lie at different places, and what is calculated from both then includes the energy of that move. The edges are from a 2×2×2 mesh through Γ. Electrons that spread over more than a quarter of the atoms are the band's, and give no value. Atoms' charges and spins, lengths and harmonic wavenumbers are r²SCAN's, the last with all but the defect's own atoms held. A free energy adds the ideal gases, those atoms' modes and an O₂'s spin states, less the chosen O's three modes for each O of the film that those atoms include or replace, and no other change in the film's vibrations or edges. To see whether the glass itself had relaxed, each of r²SCAN's forms was undone and relaxed, which can miss a gain. A form one hop away wasn't, and may include one. It's the end of a hop that was recorded, and others may end lower. In, Ga and Zn count as bonded to O, F or N within 2.65, 2.35 and 2.5 Å, and to Cl within 0.35 more. Two anions are bonded within 2.1 Å, or 2.3 with Cl. A metal's count of O leaves out an added O₂. Its bond to O is broken or made if it passes that length by 0.15 Å on both sides. Coordinates are in Å from the middle of the defect's anions, or from the O that has most of a lone hole, as are a form's distances to the chosen site and to other forms. The film's change leaves out any atom that is added or taken out, with its bonds.", "film's_making": "The film is modelled by 6 cubic, periodic and stoichiometric cells of 168 atoms, with no surface and no hydrogen of their own. A learned potential cooled each from a melt, at 10 K/ps from 1,900 to 700 K, at no pressure. 2 more of this film's cells were dropped for beginning to crystallise. r²SCAN relaxed the cells to zero pressure, though a cube keeps a shear stress of about 1 GPa, and aged them: it put a vacancy (neutral, and +2) or a proton at each O, or a hydride beside each metal atom, relaxed, undid that and relaxed again, and kept any form that was over 0.04 eV lower with no O–O or metal–metal bond. A wider search can still find lower ones. A sputtered or ALD film isn't made so, and its structure may differ.", "known_errors": "At 30 sites of ten such defects in three compositions, r²SCAN's search was repeated with up to twice the starts and other random shakes. Of their 55 forms, 51 kept their energy within 0.05 eV. The other four differed by 0.3 to 0.5 eV (20 to 35% of r²SCAN's mean gap), two each way, so a search can miss a lower form. In cells four times as large, relaxed again in r²SCAN at the lower cutoff and with no new search, 55 formation energies moved by 0.13 eV, and 39 levels by 0.12 (root mean squares; both about 9% of that gap). Those of charged added O, of two holes and of two trapped electrons moved by up to 0.5. At the same structures, 16 r²SCAN levels differed in VASP by 0.04 eV, and 47 formation energies by 0.08 (root mean squares; 3 and 6% of that gap). From each method's conduction edge, 27 two-electron levels of added O, and of N, F or Cl in an O's place, lay on average 0.60 eV higher in r²SCAN than in the RPA with G₀W₀'s edge, and 0.42 higher in HSE06 (20 and 14% of G₀W₀'s gap). DD-PBE0's and HISS's differed from the RPA's by 2 and 4% of it (root mean squares).", "lab_check": "No energy or level of this defect in an amorphous film was compared with a measurement, so those and their trends with composition are unchecked. In crystals, the enthalpies of making Zn₃N₂, GaN and InN from their metals' oxides and N₂, with O₂ given off, were compared with measured ones, at 298 K and with r²SCAN's harmonic modes. HSE06's were 8% too low (0.39 eV for each N; a root mean square), which misses our bar of 0.2 eV, DD-PBE0's 8%, r²SCAN's 6% and HISS's 3%. HSE06's changes between metals were off by 22% of the measured changes, within our bar of 50%. In crystalline ZnO, the (0/−1) level's depth under the conduction edge was compared with a measured optical threshold. HSE06's was 45% too shallow (0.95 eV), which misses our bar of 0.3 eV, r²SCAN's 72%, DD-PBE0's 30% and HISS's 27%, though a threshold can overstate a level's depth. There HSE06 puts most of the neutral form's hole on N, as is observed. The level's change between oxides is unchecked. HSE06's gap of amorphous InGaZnO₄ is 21% under measured ones, and DD-PBE0's and HISS's are 8 to 9% over.", "cell": {"atoms": "In40 Ga8 Zn24 O96", "side_Å": 12.97, "film's_density_g/cm³": 6.31}, "site": "cell 5, site 83 (InGaZn), an O that was chosen at random, apart from its cell's others", "that_O_in_the_perfect_film": {"its_metals_(and_how_many_O_each_has)": "Ga at 1.79 Å (4 O), Zn at 1.88 Å (4 O), In at 2.10 Å (6 O)", "Bader_charge_e": -1.32, "electron's_potential_energy_over_the_mean_at_O_eV": 0.53, "atoms_within_3.5_Å_of_it_xyz": "O 0.00 0.00 0.00; Ga -1.42 -1.01 -0.44; Zn -0.18 1.71 0.75; In 2.04 -0.11 -0.50; O 1.71 2.02 0.22; O -1.29 -2.33 0.83; O -2.91 0.04 -0.43; O 1.80 -2.28 -0.54; O -1.14 -1.73 -2.14; O 1.65 0.53 -2.49; O 2.81 -0.38 1.47; O -1.56 2.90 -0.04; O -1.09 1.23 -2.92; Zn 0.10 -0.48 -3.32; O -0.91 2.00 2.56; In 0.62 -3.26 1.02"}, "cell's_gap_eV": {"r²SCAN": 0.99, "HSE06": 2.06, "DD-PBE0": 2.79, "HISS": 2.96, "HSE06, relaxed": 2.12}, "calculated_static_permittivity_in_the_correction": 14.3, "charges": [{"charge": "+1", "starting_structures": "33", "it_is": "N bonded to an O", "bonds": ["O–N at 1.533 Å"], "its_anions": [{"atom": "O", "its_metals_(and_how_many_O_each_has)": "In at 2.22 Å (5 O), In at 2.26 Å (6 O), Zn at 2.37 Å (5 O)", "Bader_charge_e": -0.9}, {"atom": "N", "its_metals_(and_how_many_O_each_has)": "Ga at 1.87 Å (3 O), Zn at 1.93 Å (3 O), In at 2.24 Å (5 O)", "Bader_charge_e": -0.93}], "from_the_chosen_site_Å": 1.47, "film's_change": {"furthest_move": "O by 1.17 Å", "move_over_0.5_Å": "2 O", "bonds_broken": "1 Zn–O"}, "atoms_within_3.5_Å_xyz": "O -0.24 0.37 -0.63; N 0.24 -0.37 0.63; Ga -1.07 -1.71 0.69; Zn 0.21 1.06 1.92; Zn 0.65 -1.19 -2.17; In 1.43 1.65 -1.36; In -2.31 1.19 -0.21; In 2.44 -0.76 0.60; O 2.23 -0.23 -1.46; O -0.75 -2.44 -1.00; O -2.60 -0.71 0.78; O 2.09 1.46 1.25; O -1.18 2.32 1.24", "its_own_atoms'_wavenumbers_cm⁻¹": [780, 742, 561, 459, 327, 278], "highest_filled_Kohn–Sham_level,_where_it's_over_the_valence_edge_and_lies_at_the_defect,_from_the_conduction_edge_eV": {"HSE06": -1.83, "DD-PBE0": -2.56, "HISS": -2.7, "HSE06, relaxed": -1.75}, "formation_energy_eV": {"r²SCAN": 4.72, "HSE06": 4.74, "DD-PBE0": 5.08, "HISS": 5.25, "HSE06, relaxed": 4.79}, "of_which_the_images'_correction_in_r²SCAN_eV": 0.08, "to_add_for_a_free_energy_eV": {"against": "1 bar of N₂ and 0.2 bar of O₂"}}, {"charge": "0", "starting_structures": "7, of which 1 shared their charge with a band, or had no bond to hold it", "its_anions": [{"atom": "N", "its_metals_(and_how_many_O_each_has)": "Ga at 1.85 Å (3 O), Zn at 1.88 Å (3 O), In at 2.14 Å (5 O)", "Bader_charge_e": -1.17, "spin": 0.77}], "atoms_with_at_least_0.1_of_the_hole's_spin": [{"atom": "N", "its_metals_(and_how_many_O_each_has)": "Ga at 1.85 Å (3 O), Zn at 1.88 Å (3 O), In at 2.14 Å (5 O)", "Bader_charge_e": -1.17, "spin": 0.77, "is_the_defect's_own_atom": true}], "from_the_chosen_site_Å": 0.03, "film's_change": {"furthest_move": "O by 0.10 Å"}, "atoms_within_3.5_Å_xyz": "N 0.00 0.00 0.00; Ga -1.46 -1.03 -0.48; Zn -0.20 1.69 0.81; In 2.08 -0.11 -0.47; O 1.71 2.05 0.25; O -1.29 -2.31 0.82; O 1.84 -2.30 -0.52; O -2.97 0.00 -0.48; O -1.15 -1.76 -2.17; O 1.66 0.55 -2.47; O 2.82 -0.37 1.51; O -1.09 1.21 -2.85; O -1.55 2.91 0.00; Zn 0.11 -0.48 -3.30; O -0.90 2.03 2.61; In 0.63 -3.25 1.04", "formation_energy_eV": {"r²SCAN": 4.66, "HSE06": 4.75, "DD-PBE0": 4.76, "HISS": 4.84, "HSE06, relaxed": 4.75}}, {"charge": "−1", "starting_structures": "25", "it_is": "a nitride ion", "its_anions": [{"atom": "N", "its_metals_(and_how_many_O_each_has)": "Ga at 1.85 Å (3 O), Zn at 1.89 Å (3 O), Zn at 2.05 Å (3 O), In at 2.16 Å (5 O)", "Bader_charge_e": -1.58}], "from_the_chosen_site_Å": 0.66, "film's_change": {"furthest_move": "Zn by 1.30 Å", "move_over_0.5_Å": "1 Zn", "bonds_broken": "1 In–O and 1 Zn–O"}, "atoms_within_3.5_Å_xyz": "N 0.00 0.00 0.00; Ga -1.42 -0.84 -0.85; Zn -0.35 1.86 0.08; Zn 0.93 -0.30 1.80; In 1.86 0.01 -1.10; O 1.56 2.22 -0.52; O -1.46 -2.37 0.16; O 2.70 -0.18 0.84; O 1.70 -2.19 -1.16; O -1.09 2.22 1.94; O -2.98 0.16 -1.02; In 0.48 -3.18 0.41; O 0.88 -2.19 2.25; O -1.19 -1.52 -2.64; Zn 2.48 1.83 1.29", "its_own_atoms'_wavenumbers_cm⁻¹": [731, 578, 440], "highest_filled_Kohn–Sham_level,_where_it's_over_the_valence_edge_and_lies_at_the_defect,_from_the_conduction_edge_eV": {"r²SCAN": -0.35, "HSE06": -1.24, "DD-PBE0": -1.96, "HISS": -2.01, "HSE06, relaxed": -1.37}, "formation_energy_eV": {"r²SCAN": 5.07, "HSE06": 4.87, "DD-PBE0": 4.57, "HISS": 4.77, "HSE06, relaxed": 4.83}, "of_which_the_images'_correction_in_r²SCAN_eV": 0.09, "to_add_for_a_free_energy_eV": {"against": "1 bar of N₂ and 0.2 bar of O₂", "100 °C": -0.04}}], "between_the_charges'_forms_in_r²SCAN_Å": {"+1 and 0": 1.4, "+1 and −1": 2.1, "0 and −1": 0.7}, "levels_from_the_conduction_edge_eV": {"(+1/−1)": {"r²SCAN": 0.17, "HSE06": 0.07, "DD-PBE0": -0.25, "HISS": -0.24, "HSE06, relaxed": 0.02}, "(+1/0)": {"r²SCAN": -0.06, "HSE06": 0.01, "DD-PBE0": -0.32, "HISS": -0.41, "HSE06, relaxed": -0.04}, "(0/−1)": {"r²SCAN": 0.4, "HSE06": 0.12, "DD-PBE0": -0.19, "HISS": -0.07, "HSE06, relaxed": 0.08}}, "those_levels_over_the_valence_edge_eV": {"(+1/−1)": {"r²SCAN": 1.16, "HSE06": 2.12, "DD-PBE0": 2.54, "HISS": 2.72, "HSE06, relaxed": 2.14}, "(+1/0)": {"r²SCAN": 0.92, "HSE06": 2.07, "DD-PBE0": 2.48, "HISS": 2.55, "HSE06, relaxed": 2.08}, "(0/−1)": {"r²SCAN": 1.39, "HSE06": 2.17, "DD-PBE0": 2.61, "HISS": 2.89, "HSE06, relaxed": 2.2}}, "correlation_energy_U,_the_second_electron's_level_less_the_first's_eV": {"r²SCAN": 0.47, "HSE06": 0.11, "DD-PBE0": 0.13, "HISS": 0.34, "HSE06, relaxed": 0.12}, "stablest_of_these_charges_at_the_conduction_edge,_before_any_hop": {"r²SCAN": "0", "HSE06": "+1", "DD-PBE0": "−1", "HISS": "−1", "HSE06, relaxed": "0"}, "those_methods_agree_on_it": false, "formation_energy_of_this_site's_bare_vacancy,_before_any_settling_elsewhere,_by_charge_eV": {"+2": {"r²SCAN": 2.34, "HSE06": 2.53, "DD-PBE0": 3.2, "HISS": 3.66, "HSE06, relaxed": 2.66}, "0": {"r²SCAN": 3.41, "HSE06": 3.23, "DD-PBE0": 3.25, "HISS": 3.66, "HSE06, relaxed": 3.2}}, "energy_of_filling_it_from_½N₂,_with_electrons_at_the_conduction_edge_eV": {"from charge 0 to −1": {"r²SCAN": 1.66, "HSE06": 1.64, "DD-PBE0": 1.32, "HISS": 1.1, "HSE06, relaxed": 1.62}, "from charge +2 to −1": {"r²SCAN": 2.73, "HSE06": 2.34, "DD-PBE0": 1.37, "HISS": 1.1, "HSE06, relaxed": 2.17}}, "note_on_the_runs": "A run of rough relaxations has up to four, with the time of all and the steps of the longest.", "run_times": ["rough r²SCAN relaxations of a search, in our DFT code, 26 runs (168 atoms): 86 to 899 s each on 4 vCPUs (AMD EPYC, Intel Xeon).", "relaxations with a learned potential, and not DFT, 2 runs (168 atoms): 6 to 7 s each on one shared H100.", "r²SCAN relaxation and single point, in our DFT code, 4 runs (168 atoms): 267 to 511 s each on 8 vCPUs (AMD EPYC, AMD EPYC 9755).", "single points in HSE06, DD-PBE0, HISS, with the search for lower states, in our DFT code, 3 runs (168 atoms): 54 to 94 s each on one H100.", "HSE06 relaxation and single point, in our DFT code, 3 runs (168 atoms): 24 to 44 s each on one H100.", "r²SCAN force constants by finite differences, in our DFT code, 3 runs (168 atoms): 375 to 815 s each on 8 vCPUs (AMD EPYC, AMD EPYC 9755).", "the molecule N₂ in each method, with its modes, in our DFT code (2 atoms): 208 s on 8 vCPUs (AMD EPYC 9755).", "the molecule O₂ in each method, in our DFT code (2 atoms): 43 s on one H200.", "rough r²SCAN relaxations of a search, in our DFT code (168 atoms): 63 s on 8 vCPUs (AMD EPYC).", "single points in HSE06, DD-PBE0, HISS, with the search for lower states, in our DFT code (168 atoms): 54 s on one H200.", "HSE06 relaxation and single point, in our DFT code (168 atoms): 24 s on one H200.", "single points in r²SCAN, HSE06, DD-PBE0, HISS, with the search for lower states, in our DFT code (168 atoms): 136 s on one H200.", "single points in HSE06, with the search for lower states, in our DFT code (168 atoms): 36 s on one H200."]}